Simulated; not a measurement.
{"formula": "HfTiAsP", "space_group": "P-6m2", "property": "electric field gradients and quadrupole couplings", "method": {"name": "r²SCAN", "program": "dft", "known_error": "In our tests on 74 crystals, 83 quadrupole couplings of various elements lay typically 10% from the measured ones, and within 25% four times in five, though small ones can be far off."}, "notes": ["The gradients are for atoms at rest. Vzz is the tensor's principal value of largest size. A coupling is the size of eQVzz/h, for the isotope's tabulated quadrupole moment Q (Stone, IAEA, INDC(NDS)-0833, 2021). A site's number counts its element's sites in the structure's order.", "Spin–orbit coupling is left out, which can move the gradients at and beside Hf. In our tests it moved some heavy elements' by next to nothing, and Bi's in Bi₂Se₃ by over half."], "caution": "Some of these results are doubtful; see the notes after them.", "values": {"sites": {"Hf": {"Vzz_1e21_V_per_m2": -6.37, "asymmetry": 0.0, "isotope": "177Hf", "quadrupole_coupling_size_MHz": 519, "highest_NQR_line_MHz": 111}, "Ti": {"Vzz_1e21_V_per_m2": -1.78, "asymmetry": 0.0, "isotope": "49Ti", "quadrupole_coupling_size_MHz": 10.6, "highest_NQR_line_MHz": 2.28}, "As1": {"Vzz_1e21_V_per_m2": -1.62, "asymmetry": 0.0, "Vzz_axis": "along c", "isotope": "75As", "quadrupole_coupling_size_MHz": 12.2, "highest_NQR_line_MHz": 6.09}, "As2": {"Vzz_1e21_V_per_m2": 0.15, "asymmetry": 0.0, "Vzz_axis": "along c", "isotope": "75As", "quadrupole_coupling_size_MHz": 1.11, "highest_NQR_line_MHz": 0.554}, "P": {"Vzz_1e21_V_per_m2": 0.97, "asymmetry": 0.0}}}, "structure": {"cell": {"a": 3.642, "c": 12.187}, "sites": [["Hf", "2g", 0, 0, 0.3565], ["Ti", "2h", "1/3", "2/3", 0.1333], ["As", "1a", 0, 0, 0], ["As", "1d", "1/3", "2/3", 0.5], ["P", "2i", "2/3", "1/3", 0.2374]], "relaxed_in": "r²SCAN", "starting_structure": "a calculated one from the Open Quantum Materials Database"}, "ground_state": {"method": "r²SCAN", "program": "dft", "energy_above_hull_meV_per_atom": 6, "magnetic_order": "none"}, "notes_on_the_results": {"notes": ["By Löwdin's projections, As1's p orbital along the axis of Vzz holds 1.32 electrons, and the two across it 1.29 each on average; As2's p orbital along the axis of Vzz holds 1.30 electrons, and the two across it 1.27 each on average. These counts move charge from anions to cations, so they compare only between sites with like neighbours, and to about 0.03 electron. In our tests an imbalance of under 0.2 electron followed the gradient poorly.", "At Hf, Ti and P, a coarser mesh of k-points may change the gradient by up to a quarter, or by 0.04 × 10²¹ V/m² where it is small."]}, "run_times": {"this_property": ["r²SCAN single point with electric field gradients (8 atoms, 3,388 k-points): 20 s on 16 vCPUs (AMD EPYC).", "r²SCAN single point with electric field gradients (8 atoms, 1,800 k-points): 53 s on 4 vCPUs (AMD EPYC).", "r²SCAN single point (8 atoms, 784 k-points): 31 s on 4 vCPUs (AMD EPYC).", "Together these used 11 vCPU-minutes."]}}